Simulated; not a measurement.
{"formula": "MgZnSe2", "space_group": "Pmc2_1", "property": "Pockels effect", "method": {"name": "r²SCAN perturbation theory for χ⁽²⁾, the Raman tensors and the Born charges, and r²SCAN+rVV10 finite displacements for the vibrations at Γ, in a clamped cell at 0 K and at low optical frequency", "program": "The DFT code, with our own scripts for combining those by Veithen, Gonze and Ghosez's formula", "known_error": "In our tests on ten bulk crystals with gaps over 1.5 eV in r²SCAN, a main entry was typically 16% from the measured one and 0.6 to 1.3 times it, but three or four times off against films of AlN and GaN, and other entries were rougher."}, "notes": ["r is in Voigt's notation, with x, y and z along a, b and c. Symmetry gives the entries that aren't listed, and all change sign in the inverted crystal.", "Each largest value is over all polarisations of the light and directions of the field. The field's sense, which isn't given, is the one that makes r positive, and its parts' signs follow that.", "A field E changes the refractive index n by −n³rE/2.", "The remaining notes are on the crystal's structure and ground state.", "The gap in r²SCAN+rVV10 is typically 20 to 30% too narrow, by our tests."], "structure": {"cell": {"a": 4.081, "b": 7.11, "c": 6.685}, "sites": [["Mg", "2a", 0, 0.1706, 0], ["Zn", "2b", 0.5, 0.3363, 0.4994], ["Se", "2a", 0, 0.1738, 0.3841], ["Se", "2b", 0.5, 0.3436, 0.8662]], "relaxed_in": "r²SCAN+rVV10", "starting_structure": "a calculated one from the Alexandria database"}, "values": {"largest_r_pm_per_V": 1.01, "largest_n3r_pm_per_V": 12.0, "largest_n3r_over_the_permittivity_along_the_field_pm_per_V": 1.48, "of_the_largest_r": {"light_polarised": "along c", "field": "along c", "electrons_part_pm_per_V": 1.31, "ions_part_pm_per_V": -0.3, "clamped_permittivity_along_the_field": 8.11, "vibrations_that_give_most": [{"frequency_cm-1": 275, "part_pm_per_V": -0.21, "kinetic_energy": "74% on Mg and 26% on Se"}, {"frequency_cm-1": 212, "part_pm_per_V": -0.21, "kinetic_energy": "59% on Se and 40% on Zn"}, {"frequency_cm-1": 98, "part_pm_per_V": 0.14, "kinetic_energy": "53% on Se, 32% on Zn and 15% on Mg"}]}, "r_pm_per_V": {"r33": -1.01, "r42": 0.59, "r23": 0.55, "r13": 0.54, "r51": 0.46}, "electrons_parts_pm_per_V": {"r33": -1.31, "r42": 0.66, "r23": 0.68, "r13": 0.57, "r51": 0.57}, "ions_parts_pm_per_V": {"r33": 0.3, "r42": -0.08, "r23": -0.13, "r13": -0.03, "r51": -0.11}, "refractive_indices_for_light_polarised": {"along a": 2.281, "along b": 2.251, "along c": 2.283}}, "ground_state": {"method": "r²SCAN+rVV10", "program": "dft", "energy_above_hull_meV_per_atom": 27, "magnetic_order": "none"}, "notes_on_the_results": {"notes": ["The electrons' response keeps r²SCAN's own gap, which is about 2.5 eV on its k-mesh, though a mesh can miss the band edges. The cell is clamped, as above its acoustic resonances, so the part that a piezoelectric strain adds is left out.", "The product n³r is largest for about the same light and field as r.", "The ratio of n³r to the clamped permittivity along the field is largest for about the same light and field as r."]}, "run_times": {"this_property": ["r²SCAN DFPT Raman tensors and χ⁽²⁾ with their ground state (8 atoms, 96 k-points, 360-point k-mesh for the density and further k-points of its own for the field's response): 3.9 min on 16 vCPUs (AMD EPYC).", "r²SCAN+rVV10 finite-difference Γ-point phonons with their ground state (8 atoms, 90 k-points): 51 s on 16 vCPUs (AMD EPYC).", "r²SCAN DFPT permittivity and Born charges with their ground state (8 atoms, 90 k-points, further k-points of its own for the field's response): 32 s on 16 vCPUs (AMD EPYC).", "Together these used 84 vCPU-minutes."]}}